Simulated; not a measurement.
{"formula": "Y5Ru4Ag", "space_group": "P4/mmm", "property": "Mössbauer parameters", "of": {"nucleus": "99Ru"}, "method": {"name": "r²SCAN", "program": "dft", "known_error": "In our tests its isomer shifts missed 11 measured ones by 0.06 mm/s on average, of a range of 1.9."}, "notes": ["The parameters are for atoms at rest. Velocities are for the γ ray of 89.4 keV. The coupling is eQVzz, for the excited level's tabulated quadrupole moment Q of +231 mb (Stone, IAEA, INDC(NDS)-0833, 2021). A site's number counts its element's sites in the structure's order.", "The isomer shift is against Ru metal, from the density at the nucleus by a straight line that is fitted to the measured shifts of 11 sites. Four of those are complex ions, which we calculated in salts of our own choice. We haven't compared this nucleus's calculated couplings with measured ones."], "structure": {"cell": {"a": 3.416, "c": 17.488}, "sites": [["Y", "1a", 0, 0, 0], ["Y", "2g", 0, 0, 0.1921], ["Y", "2g", 0, 0, 0.3832], ["Ru", "2h", 0.5, 0.5, 0.0966], ["Ru", "2h", 0.5, 0.5, 0.2934], ["Ag", "1d", 0.5, 0.5, 0.5]], "relaxed_in": "r²SCAN", "starting_structure": "a calculated one from the Alexandria database"}, "values": {"sites": {"Ru1": {"isomer_shift_mm_per_s": -0.21, "quadrupole_coupling_mm_per_s": 0.04, "Vzz_1e21_V_per_m2": 0.47, "asymmetry": 0, "Vzz_axis": "along c"}, "Ru2": {"isomer_shift_mm_per_s": -0.12, "quadrupole_coupling_mm_per_s": 0.21, "Vzz_1e21_V_per_m2": 2.77, "asymmetry": 0, "Vzz_axis": "along c"}}, "mean_isomer_shift_mm_per_s": -0.16}, "ground_state": {"method": "r²SCAN", "program": "dft", "energy_above_hull_meV_per_atom": 14, "magnetic_order": "none"}, "notes_on_the_results": {"notes": ["By Löwdin's projections, Ru1's d orbitals hold 7.57 electrons, and dxy + dx²−y² − (dxz + dyz)/2 − dz² is −0.01, with z along the axis of Vzz; Ru2's d orbitals hold 7.55 electrons, and dxy + dx²−y² − (dxz + dyz)/2 − dz² is −0.04, with z along the axis of Vzz. These counts move charge from anions to cations, so they compare only between sites with like neighbours, and to about 0.03 electron. A positive imbalance makes Vzz more positive, but uneven p orbitals, which aren't counted, often outweigh it."]}, "run_times": {"this_property": ["r²SCAN single point with electric field gradients (10 atoms, 1,944 k-points): 14 s on 16 vCPUs (Intel Xeon).", "r²SCAN single point with electric field gradients (10 atoms, 900 k-points): 28 s on 4 vCPUs (AMD EPYC).", "r²SCAN single point (10 atoms, 400 k-points): 23 s on 4 vCPUs (AMD EPYC).", "Together these used 7.1 vCPU-minutes."]}}